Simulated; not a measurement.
{"property": "core-level binding energies and their shifts (XPS)", "surface": "Si₀.₅Ge₀.₅(100)-(2×1), with one Cl on each dimer atom", "species": "MgCp2 (bis(cyclopentadienyl)magnesium), after a reaction on the surface. It has become C10H10ClMg (with Cl from the slab, bonded to the surface's Cl and Si). Within the adsorbate 3 Mg–C and 1 C–H bonds opened and 1 C–H bond formed. Within the slab 1 Si–Cl bond opened.", "structure_from": "r²SCAN+rVV10 in our DFT code relaxed it, after a search with a learned potential. That search was for the whole adsorbate and met this product on the way, so other products may lie lower, and the barrier to it wasn't calculated. In that functional it lies at -0.60 eV from the clean slab and the free adsorbate.", "series": ["Core levels of the products of the adsorption of the compounds MCp2 on Si₀.₅Ge₀.₅(100)-(2×1), with one Cl on each dimer atom, changing the central atom M", "Core levels of the products of the adsorption of MgCp2 on the Cl-ended (100) faces of Si and Ge, changing the share of Ge", "Core levels of the products of the adsorption of MgCp2 on Si₀.₅Ge₀.₅(100), changing how the surface is ended"], "slab": "The slab was cut from the bulk crystal, with 7 atomic layers and an H-capped back. The lowest 2 layers and their H are held. Here its cell has 28 Si, 28 Ge, 26 H, 8 Cl, Mg and 10 C in all, on 1.22 nm², which makes 0.82 of the added species per nm². The alloy is one random arrangement, with each layer half Ge and every dimer Si–Ge, whereas Ge gathers at a real face.", "definition": "A binding energy is the energy that takes one electron out of that atom's core shell, with the other electrons relaxed and the nuclei held, as in the main line of an X-ray photoelectron spectrum (XPS). It counts from the clean face's vacuum level, with the substrate's own lines held where they are on the clean face, as spectra are aligned in practice. A measured spectrum counts from the sample's Fermi level, and so lies several eV lower, so it's the distances between the lines here, the substrate's included, that compare with one. A shift is this line less the other, so that a positive one is a higher binding energy. Its initial-state part is the change in the depth of the shell's Kohn–Sham level without a hole, and its final-state part is the rest, which is negative where the hole is better screened. Satellites, multiplets and vibrations are left out.", "method": "Plane-wave PAW DFT in VASP 6.6.1, in r²SCAN, HSE06 and PBEsol, all on that one structure, with a cutoff of 450 eV, real-space projectors, Gaussian smearing of 0.05 eV, a shifted 2×2 mesh, and the Coulomb kernel cut off across the vacuum. The PAW files are Si_GW, Ge_d, H, Cl_GW, Mg_GW and C. Each energy is the difference of two self-consistent total energies, with and without the hole (ΔSCF). The hole is spherical and has no spin, and the rest of the core is frozen. The runs have no spin. The electron leaves the slab. Our own classical correction turns the thin slab, with a hole in every cell, into a thick solid with one hole. It treats the hole as a charge in a layered dielectric (after Komsa and Pasquarello, Phys. Rev. Lett. 110, 095505, 2013), whose permittivity is the slab's own answer to a field in r²SCAN. With a hole the bands' fillings are held, with few or no empty bands, so VASP's warnings of too few bands and of their order are expected. The energy is minimised until a step gains under 3 meV, or for at most 16 steps (twice, if those still gain over 30), in PBEsol from the ground state's orbitals, and then in each other functional from the last one's. That aims at the state which grows out of the ground state, though where the hole pulls an empty level down, electrons can drift into it. Ge's 3d shell is in the valence, so a hole in its 3p shell stands in for one in 3d. HSE06 took one point of that mesh, plus r²SCAN's change from there to the whole mesh. Charges are Bader's, from critic2, and count the hole's own. They're only a rough guide to a shift, since a hole makes its atom's basin swell, and the border between two atoms of one element moves easily. So a species' gain of Bader electrons overstates what the hole draws from the slab, most of all where its atom is bonded to the surface. A bond here is a distance within about 0.4 Å of the sum of two covalent radii.", "scale": "The calculation gives only differences, so each functional is made to match one measured line of each element, which no shift depends on: Mg 2p3/2 at 49.5 eV from the Fermi level in magnesium (as given by the X-Ray Data Booklet), with HSE06 made to match r²SCAN on MgCp2 gas instead; C 1s at 290.84 eV in CH4 gas (as given by Wang and Chong, 2025); Si 2p3/2 at 107.1 eV in SiH4 gas (our estimate from the 107.3 eV that Ozaki et al., 2016 give for Si 2p, which we take for the doublet's centre); Cl 2p3/2 at 207.39 eV in HCl gas (as given by Beach, 1985); Ge 3d5/2 at 36.85 eV in GeH4 gas (our estimate from the unresolved doublet's 36.9 eV in Perry and Jolly, 1973, on a later calibration). ", "known_errors": "Our lab check was on bare and ended faces of Si, Ge, diamond and SiC, small organic molecules on Si and Ge, and bare III–V faces. r²SCAN missed 31 measured shifts between two lines of one element in one sample by 0.12 eV on average, or 25% of their mean size (HSE06 by 0.12 eV and PBEsol by 0.14 eV), and by 0.6 at most, and had the right sign in 24 of the 25 of 0.2 eV or more. It missed 6 distances between lines of unlike elements by 0.17 eV on average, or 0.06% (HSE06 by 0.16 eV and PBEsol by 0.24 eV), and by 0.3 at most. In a change of those from one species or surface to another it missed by 0.23 eV, or 25% of the changes' mean size. That met our own marks. It had no case like this one, with such a species on this sort of substrate, so these values' errors may be larger. The scale of Mg is set in a metallic crystal, and carries over to other materials less well. On such scales r²SCAN's binding energies of gases were off from measurements by -0.1 to +0.1 eV for Sn, -1.2 to -0.3 eV for Ti, -1.1 to -0.3 eV for Cr, +0.3 to +0.4 eV for Fe and +0.2 to +0.9 eV for Co (at most 0.3%), and no other element was tested. A distance between such a line and another element's has that error too, and shifts between like compounds should be surer. On the molecules by which we chose the PAW files, r²SCAN's shifts differed on average from those of all-electron PySCF, whose whole core relaxes, by 0.29 eV for Mg (12%; 4 molecules; 0.07 eV in the final-state part alone), 0.05 eV for C (1%; 10 molecules; 0.03 eV in the final-state part alone), 0.18 eV for Si (7%; 6 molecules; 0.11 eV in the final-state part alone), 0.09 eV for Cl (3%; 7 molecules; 0.03 eV in the final-state part alone) and 0.04 eV for Ge (1%; 5 molecules; 0.10 eV in the final-state part alone). In tests on a few insulators and semiconductors, a line moved by 0.03 eV on average and 0.16 at most with the holes twice as far apart, at the same coverage (21 holes, in PBEsol); by 0.03 eV on average and 0.10 at most with a thicker slab (9 holes, in PBEsol); by 0.01 eV on average and 0.08 at most with a finer k-mesh (15 holes, in PBEsol); by 0.03 eV on average and 0.13 at most with a cutoff of 600 eV and exact projectors (9 holes, in r²SCAN). Between our thin slabs of one compound, the distance of the substrate's own lines from each other varies by up to about 0.4 eV (0.7 in SrTiO₃). No shift of a surface species from a free molecule was checked against measurements, and such a one also has the error of the face's vacuum level. The lines are for this coverage, and include the field of the species in the other cells. In three PBEsol tests outside metals, a quarter of the coverage moved a line by 0.14 to 0.37 eV, or 14 to 27% of the species' change to the vacuum level. A line also depends on its structure: bonds 0.02 Å shorter moved one molecule's Hf 4f by 0.22 eV.", "substrate": {"about": "Its own lines are of a hole on one atom near the clean slab's middle, which is only 6 Å under its outermost atoms, moved by their initial-state shifts to the mean of that element's atoms there.", "binding_energy_eV": {"Si 2p3/2": {"r²SCAN": 105.31, "HSE06": 105.43, "PBEsol": 105.36}, "Ge 3d5/2": {"r²SCAN": 34.98, "HSE06": 35.11, "PBEsol": 34.96}}, "standard_deviation_of_those_atoms'_levels_in_r²SCAN_eV": {"Si": 0.14, "Ge": 0.1}, "electronic_permittivity_in_the_slab's_middle_in_r²SCAN": 12.6, "change_of_the_vacuum_level_from_the_clean_face's_in_r²SCAN_eV": -0.39}, "lines": [{"line": "Mg 2p3/2", "atom": "Mg1", "which_is": "Mg in C5H5Mg, bonded to 5 C, and to 2 Cl of the surface", "atoms_like_it_with_itself": 1, "bond_lengths_ang": {"C": [2.34, 2.34, 2.34, 2.34, 2.35], "surface Cl": [2.29, 2.58]}, "height_over_the_clean_face's_outermost_heavy_atom_ang": 1.8, "binding_energy_eV": {"r²SCAN": 56.28, "HSE06": 56.34, "PBEsol": 56.0}, "shifts": [{"from": "free MgCp2's Mg bonded to 10 C", "eV": {"r²SCAN": -0.38, "HSE06": -0.32, "PBEsol": -0.5}, "initial-state_part_in_r²SCAN_eV": 0.96, "final-state_part_in_r²SCAN_eV": -1.34}], "in_r²SCAN": {"bader_charge_without_and_with_the_hole_e": [1.66, 2.06], "species'_gain_of_bader_electrons_with_the_hole": 0.27, "correction_for_the_hole's_images_already_included_eV": 3.25}}, {"line": "C 1s", "atom": "C2", "which_is": "C in C5H5, bonded to 2 C, and to Si of the surface", "atoms_like_it_with_itself": 1, "bond_lengths_ang": {"C": [1.36, 1.5], "surface Si": [1.84]}, "height_over_the_clean_face's_outermost_heavy_atom_ang": -0.3, "doubt": "Its energy was slow to settle, probably as electrons drifted into a level that the hole pulls down. So every functional's value may include some or all of that transfer, and a measured line may be split, or lie higher. ", "binding_energy_eV": {"r²SCAN": 289.25, "HSE06": 289.38, "PBEsol": 289.35}, "shifts": [{"from": "free MgCp2's C bonded to H, 2 C and Mg", "eV": {"r²SCAN": -0.72, "HSE06": -0.63, "PBEsol": -0.73}, "initial-state_part_in_r²SCAN_eV": 1.47, "final-state_part_in_r²SCAN_eV": -2.19}], "in_r²SCAN": {"bader_charge_without_and_with_the_hole_e": [-0.68, -1.47], "species'_gain_of_bader_electrons_with_the_hole": 0.29, "correction_for_the_hole's_images_already_included_eV": 2.93}}, {"line": "C 1s", "atom": "C3", "which_is": "C in C5H5Mg, bonded to H, 2 C and Mg", "atoms_like_it_with_itself": 5, "bond_lengths_ang": {"H": [1.08], "C": [1.42, 1.42], "Mg": [2.34]}, "height_over_the_clean_face's_outermost_heavy_atom_ang": 4.1, "binding_energy_eV": {"r²SCAN": 289.35, "HSE06": 289.41, "PBEsol": 289.42}, "shifts": [{"from": "free MgCp2's C bonded to H, 2 C and Mg", "eV": {"r²SCAN": -0.62, "HSE06": -0.6, "PBEsol": -0.66}, "initial-state_part_in_r²SCAN_eV": 0.46, "final-state_part_in_r²SCAN_eV": -1.08}], "in_r²SCAN": {"bader_charge_without_and_with_the_hole_e": [-0.28, -1.29], "species'_gain_of_bader_electrons_with_the_hole": 0.13, "range_of_the_like_atoms'_initial-state_shifts_from_this_one_eV": [-0.04, 0.06], "correction_for_the_hole's_images_already_included_eV": 3.54}}, {"line": "C 1s", "atom": "C4", "which_is": "C in C5H5, bonded to H and 2 C", "atoms_like_it_with_itself": 3, "bond_lengths_ang": {"H": [1.08], "C": [1.36, 1.45]}, "height_over_the_clean_face's_outermost_heavy_atom_ang": -0.1, "doubt": "Its energy was slow to settle, probably as electrons drifted into a level that the hole pulls down. So every functional's value may include some or all of that transfer, and a measured line may be split, or lie higher. ", "binding_energy_eV": {"r²SCAN": 289.7, "HSE06": 289.82, "PBEsol": 289.67}, "shifts": [{"from": "free MgCp2's C bonded to H, 2 C and Mg", "eV": {"r²SCAN": -0.27, "HSE06": -0.19, "PBEsol": -0.41}, "initial-state_part_in_r²SCAN_eV": 1.67, "final-state_part_in_r²SCAN_eV": -1.94}], "in_r²SCAN": {"bader_charge_without_and_with_the_hole_e": [-0.08, -1.2], "species'_gain_of_bader_electrons_with_the_hole": 0.29, "range_of_the_like_atoms'_initial-state_shifts_from_this_one_eV": [-0.01, 0.15], "correction_for_the_hole's_images_already_included_eV": 2.88}}, {"line": "C 1s", "atom": "C5", "which_is": "C in C5H5, bonded to 2 H and 2 C", "atoms_like_it_with_itself": 1, "bond_lengths_ang": {"H": [1.09, 1.1], "C": [1.49, 1.5]}, "height_over_the_clean_face's_outermost_heavy_atom_ang": 1.0, "binding_energy_eV": {"r²SCAN": 290.28, "HSE06": 290.34, "PBEsol": 290.24}, "shifts": [{"from": "free MgCp2's C bonded to H, 2 C and Mg", "eV": {"r²SCAN": 0.31, "HSE06": 0.33, "PBEsol": 0.16}, "initial-state_part_in_r²SCAN_eV": 1.49, "final-state_part_in_r²SCAN_eV": -1.18}], "in_r²SCAN": {"bader_charge_without_and_with_the_hole_e": [-0.04, -1.14], "species'_gain_of_bader_electrons_with_the_hole": 0.21, "correction_for_the_hole's_images_already_included_eV": 2.98}}, {"line": "Si 2p3/2", "atom": "Si6", "which_is": "surface Si bonded to Si and 2 Ge, and to C of the species", "atoms_like_it_with_itself": 1, "bond_lengths_ang": {"Si": [2.37], "Ge": [2.4, 2.49], "species C": [1.84]}, "height_over_the_clean_face's_outermost_heavy_atom_ang": -2.0, "binding_energy_eV": {"r²SCAN": 105.48, "HSE06": 105.64, "PBEsol": 105.49}, "shifts": [{"from": "the substrate's own line", "eV": {"r²SCAN": 0.17, "HSE06": 0.2, "PBEsol": 0.13}, "initial-state_part_in_r²SCAN_eV": -0.03, "final-state_part_in_r²SCAN_eV": 0.2}], "in_r²SCAN": {"bader_charge_without_and_with_the_hole_e": [1.05, -0.08], "correction_for_the_hole's_images_already_included_eV": 2.69}}, {"line": "Cl 2p3/2", "atom": "Cl7", "which_is": "surface Cl bonded to Mg of the species", "atoms_like_it_with_itself": 1, "bond_lengths_ang": {"species Mg": [2.29]}, "height_over_the_clean_face's_outermost_heavy_atom_ang": 0.5, "binding_energy_eV": {"r²SCAN": 203.14, "HSE06": 203.12, "PBEsol": 203.17}, "in_r²SCAN": {"bader_charge_without_and_with_the_hole_e": [-0.8, -0.03], "correction_for_the_hole's_images_already_included_eV": 2.95}}, {"line": "Cl 2p3/2", "atom": "Cl8", "which_is": "surface Cl bonded to Ge, and to Mg of the species", "atoms_like_it_with_itself": 1, "bond_lengths_ang": {"Ge": [2.24], "species Mg": [2.58]}, "height_over_the_clean_face's_outermost_heavy_atom_ang": -0.2, "binding_energy_eV": {"r²SCAN": 204.7, "HSE06": 204.73, "PBEsol": 204.61}, "in_r²SCAN": {"bader_charge_without_and_with_the_hole_e": [-0.6, 0.0], "correction_for_the_hole's_images_already_included_eV": 2.83}}], "agreement_of_the_functionals": {"shifts_whose_sign_they_agree_on": 6, "shifts_whose_sign_they_disagree_on": 0, "their_mean_span": "0.13 eV, or 33% of the shifts' mean size"}, "clean_face's_top_atoms'_binding_energies_in_r²SCAN_eV": ["Cl bonded to Ge, 0.1 Å deep: 204.16", "Si bonded to Cl and 3 Ge, 2.0 Å deep: 106.12", "Cl bonded to Si, 0.1 Å deep: 204.76", "Si bonded to Cl, Si and 2 Ge, 2.1 Å deep: 106.08", "Si bonded to Cl, 2 Si and Ge, 2.1 Å deep: 106.07"], "structure": {"about": "In Å, with z along the outward normal. The atoms with lines are numbered, and the rest of the species and the slab's nearest atoms follow.", "cell_ang": [[11.067, 0.0, 0.0], [0.0, 11.067, 0.0], [0.0, 0.0, 26.0]], "atoms": ["Mg1 0.00 0.00 0.00", "C2 -2.50 -1.57 -2.17", "C3 0.32 -0.22 2.30", "C4 -2.57 -0.24 -1.93", "C5 -2.62 -2.29 -0.86", "Si6 -2.03 -2.25 -3.81", "Cl7 0.56 -1.77 -1.35", "Cl8 0.24 1.54 -2.06", "C -0.56 0.87 2.11", "C 0.15 1.88 1.39", "C 1.47 1.40 1.16", "C 1.57 0.11 1.72", "H -1.58 0.94 2.46", "H -0.24 2.84 1.11", "H 2.25 1.94 0.64", "H 2.45 -0.52 1.70", "H 0.09 -1.14 2.83", "C -2.64 -1.19 0.15", "C -2.66 0.01 -0.50", "H -2.52 0.56 -2.66", "H -3.57 -2.85 -0.81", "H -1.83 -3.03 -0.69", "H -2.74 -1.34 1.21", "H -2.77 0.98 -0.05", "Ge 0.84 0.42 -3.91", "Si -1.05 -0.54 -5.12", "Ge -3.81 -3.25 -5.07", "Ge -0.31 -4.06 -3.83", "Cl -5.26 -4.79 -1.84", "Cl 0.16 -5.01 -1.93", "Cl -5.50 1.17 -1.83", "Cl -2.64 3.64 -1.96", "Cl 3.68 -1.94 -2.17", "Si 2.61 -1.34 -3.81", "Cl 3.06 3.82 -2.05", "Si -3.93 2.40 -5.17", "Si 1.74 2.27 -5.15"]}, "run_times": ["the ground state of a slab in VASP, in PBEsol and then r²SCAN, with its answer to a field (101 atoms): 1,206 s on 16 vCPUs (AMD EPYC).", "the ground state of a slab in VASP, in PBEsol and then r²SCAN and then HSE06 (101 atoms): 2,347 s on 16 vCPUs (Intel Xeon).", "a core hole of a slab in VASP, in PBEsol and then r²SCAN, 8 runs (101 atoms): 440 to 740 s each on 16 vCPUs (AMD EPYC, Intel Xeon).", "a core hole of a slab in VASP, in PBEsol and then r²SCAN and then HSE06, 8 runs (101 atoms): 757 to 1,495 s each on 16 vCPUs (AMD EPYC, Intel Xeon)."]}